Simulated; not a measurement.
{"formula": "Mg3HfPt4", "space_group": "Pmma", "property": "orbital make-up of the electronic states", "method": {"name": "r²SCAN, with Löwdin's projections of the states", "program": "our DFT code", "known_error": "In our tests on 61 crystals, our DFT code and VASP agreed within 0.05 eV on a centre and 1 point on a share nine times in ten, but another choice of orbitals often changes a share by 10 to 60% of itself, and typically moves a centre by 0.1 eV, or by 0.3 for an early metal's d and 0.7 for a metal's p."}, "notes": ["Our DFT code projects the states on free atoms' orbitals, made orthogonal by Löwdin's method, and our own script averages over energy, so counts and shares are approximate.", "A shell's centre is the mean energy of the middle 80% of its filled states, over all its element's atoms, and its marks are the means around their 10% and 90% points. Its count includes its share of the bonds, so a formally empty shell has one too.", "Energies are from the Fermi level, and states are counted down to −12 eV, or −17 for Hf 5d. A shell may have gaps between its marks, so its centre is a mean and needn't be a level. Weight in a distant band can pull a mark far out, and the centre too.", "Densities of states are of both spins, and are converged to about 5%, except beside narrow peaks and in dips. Those at the Fermi level are averaged over about 0.1 eV, so beside a steep edge they take in its tail.", "These states are calculated without spin–orbit coupling, which would split Hf 5d and Pt 5d."], "caution": "Some of these results are doubtful; see the notes after them.", "values": {"filled_shells": {"Hf 5d": {"electrons_per_atom": 3.1, "centre_eV": -3.55, "lower_mark_eV": -5.8, "upper_mark_eV": -0.7}, "Pt 5d": {"electrons_per_atom": 9.2, "centre_eV": -3.71, "lower_mark_eV": -5.3, "upper_mark_eV": -2.1}}, "states_at_the_fermi_level_per_eV_per_atom": 0.25, "mean_states_per_eV_per_atom_in_ranges_from_the_fermi_level": {"−1.5 to 0 eV": 0.33, "−0.3 to 0 eV": 0.24, "0 to 0.3 eV": 0.27, "0 to 1.5 eV": 0.39}, "shares_at_the_fermi_level_percent": {"Hf 5d": 26, "Pt 5d": 25, "the rest": 49}, "states_at_the_fermi_level_per_eV_per_atom_of_its_element": {"Hf 5d": 0.51, "Pt 5d": 0.12}}, "structure": {"cell": {"a": 9.297, "b": 5.933, "c": 4.711}, "sites": [["Mg", "2a", 0, 0, 0], ["Mg", "2e", 0.25, 0, 0.4338], ["Mg", "2f", 0.25, 0.5, 0.4485], ["Hf", "2b", 0, 0.5, 0], ["Pt", "4h", 0, 0.2467, 0.5], ["Pt", "4k", 0.25, 0.2458, 0.9298]], "relaxed_in": "r²SCAN", "starting_structure": "a calculated one from the Alexandria database"}, "ground_state": {"method": "r²SCAN", "program": "our DFT code", "energy_above_hull_meV_per_atom": 0, "magnetic_order": "none"}, "notes_on_the_results": {"notes": ["Within 1.5 eV of the Fermi level the density of states, per eV and atom and averaged over about 0.1 eV, is highest (0.51) at +0.85 eV. Within 1.5 eV of the Fermi level it is lowest (0.24) at +0.05 eV.", "The rest of the states lies in shells that aren't named, such as most elements' outer s, or in no orbital, as between the atoms. At the Fermi level it is so large that the named shells are a poor description. Most metals' empty p shells aren't projected on, so their neighbours' counts and shares take in part of that weight."]}, "run_times": {"this_property": ["Our DFT code, r²SCAN single point with density of states (16 atoms, 192 k-points, 1,078-point k-mesh for the density of states): 62 s on 16 vCPUs (AMD EPYC)."]}}